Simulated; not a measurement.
{"formula": "Hf2N2Se", "space_group": "P6_3/mmc", "property": "point defect", "of": {"defect": "interstitial H"}, "method": {"name": "DD-RSH-CAM supercell at one k-point, with the atoms held where r²SCAN left them after a search in PBEsol, and corrected for its size", "program": "VASP 6.6.1, with our DFT code for the band gap and the permittivities, and pydefect 0.10.1 for the correction", "known_error": "Hydrogen's levels were 0.13 eV from measured ones on average in eight semiconductors."}, "notes": ["Charges from +1 to −1 were calculated, in a supercell of 70 atoms whose images lie 9.6 Å apart. There, at one mean-value k-point, away from Γ, VASP relaxed eleven defect structures with PBEsol, and then, with r²SCAN, the best at each charge that the defect held. A relaxation stops, often at its first step in the second functional, once it is predicted to gain under 4 meV more in the first or 8 meV in the second, and that gain is counted. One that runs out of steps may have up to 50 meV left. The size correction (after Kumagai and Oba) uses a static permittivity of 18 to 28 by axis.", "Only its likeliest places were calculated, so a lower one may have been missed. Only the nearest neighbours are listed, so longer bonds may be left out."], "values": {"host_band_gap_eV": 1.55, "stable_charges": [1, -1], "transition_levels": [{"charges": "+1/-1", "above_valence_band_eV": 1.11, "below_conduction_band_eV": 0.44}]}, "structure": {"cell": {"a": 3.616, "c": 13.185}, "sites": [["Hf", "4f", "1/3", "2/3", 0.0981], ["N", "4f", "1/3", "2/3", 0.5659], ["Se", "2b", 0, 0, 0.25]], "relaxed_in": "r²SCAN", "starting_structure": "a calculated one from the Open Quantum Materials Database"}, "ground_state": {"method": "r²SCAN", "program": "our DFT code", "energy_above_hull_meV_per_atom": 0, "magnetic_order": "none"}, "notes_on_the_results": {"notes": ["VASP then ran DD-RSH-CAM on two of the defect's structures and on the perfect cell, with the atoms held. Those are the states that were stable in r²SCAN or might become so, and the hybrid hasn't tested any other charge. The valence-band top is the perfect cell's highest level, moved by r²SCAN's step from its k-point to the true top, and the gap of 1.5 eV is DD-RSH-CAM's by our DFT code. These values leave out spin–orbit coupling, which narrows the ground state's gap by 0.04 eV. DD-RSH-CAM's share of exact exchange falls from 100% at short range to 12% at long range, which is the inverse of the crystal's electronic permittivity, and is half way between at 0.3 Å. Where a band edge is made of d levels whose shell isn't full, DD-RSH-CAM's gap can be far too wide: by 1 to 3 eV in the monoxides from MnO to NiO (Liu et al., 2020, J. Phys.: Condens. Matter 32, 015502). In our tests it is 0.7 eV too wide in TiO₂, whose shell is empty, and in LiCoO₂, whose cobalt has no moment, it is 6.5 eV where HSE06 gives 4.2.", "As the Fermi level rises through the gap, the defect's charge goes from +1 to −1. (+1/−1) lies 1.11 eV above the valence-band top and 0.44 eV below the conduction-band bottom. It takes more than one electron at once (negative U), and there the charge 0 lies 0.43 eV higher by a hydrogen-like estimate.", "Counting from the valence-band top, the study from r²SCAN's energies, in HSE06's gap of 1.5 eV, has (+1/−1) at 0.95 eV. That puts (+1/−1) 0.51 eV below HSE06's conduction-band bottom.", "At a charge of +1, it has 1 N at 1.04 Å. At a charge of −1, it has 3 Hf at 2.04 Å and 3 N at 2.25 Å.", "The remaining notes are on the crystal's structure and ground state.", "An estimate puts this formula's other structure higher. It rests on a stored DFT result in VASP's r²SCAN+rVV10, shifted by a fit to the scale of our DFT code's r²SCAN. Only the shift depends on a structure that a learned potential relaxed.", "At its size, the gap in r²SCAN is typically 20 to 40% too narrow, by our tests, and can be under half the real one."]}, "run_times": {"this_property": ["Our DFT code, r²SCAN DFPT permittivity and Born charges with their ground state (10 atoms, 128 k-points, further k-points of its own for the field's response): 15 s on 16 vCPUs (AMD EPYC).", "Our DFT code, RPA@r²SCAN dielectric matrix at one q-point with its ground state (10 atoms, 9 k-points, 1,340 empty bands, 150 eV screening cutoff): 33 s on 16 vCPUs (Intel Xeon).", "Our DFT code, DD-RSH-CAM single point (10 atoms, 128 k-points): 34 s on 16 vCPUs (AMD EPYC).", "Our DFT code, DD-RSH-CAM's screened stand-in single point with band energies (10 atoms, 128 k-points, bands at 1 k-point): 43 s on 16 vCPUs (AMD EPYC).", "Our DFT code, r²SCAN single point (10 atoms, 98 k-points): 5 s on 4 vCPUs (AMD EPYC).", "Our DFT code, HSE06 single point with band energies (10 atoms, 128 k-points, bands at 1 k-point): 47 s on 16 vCPUs (AMD EPYC).", "Our DFT code, r²SCAN single point with band energies (10 atoms, 192 k-points, bands at 4 k-points): 5 s on 4 vCPUs (AMD EPYC).", "Our DFT code, r²SCAN DFPT Γ-point phonons, permittivity and Born charges with their ground state (10 atoms, 128 k-points, further k-points of its own for the field's response): 25 s on 16 vCPUs (AMD EPYC).", "pydefect, finite-size charge corrections, 13 runs: 2 to 4 s each on 4 vCPUs, summing to 40 s.", "Its runs, timed or not, include those on the perfect crystal, and the semilocal search for the defect's structures."]}}